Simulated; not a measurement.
{"formula": "RbSnIO6", "space_group": "P6_322", "property": "Seebeck coefficient against doping and temperature", "of": {"carriers": "holes"}, "method": {"name": "Boltzmann equation at a constant relaxation time, on r²SCAN's bands with spin–orbit coupling", "program": "The DFT code and BoltzTraP2 26.3.1", "known_error": "In our only tests with gaps over 1 eV in r²SCAN, on three oxides and TiCoSb, whose gaps reach 2.2 eV, it fell short of all 14 measured coefficients, typically by a third. Our checks add no k-points between the lines that a note describes, so a value can occasionally be off by several times what they show, above all where many bands cross near an edge, as in a supercell."}, "notes": ["Each mass is that of one parabolic band with as many holes and the same conductivity or Seebeck coefficient.", "The values without an axis are for grains of all orientations side by side.", "While one sign of carrier conducts, the coefficient depends on how the relaxation time changes with energy, and not on its length. The second set of values has scattering in proportion to the density of states, which in doped crystals missed measurements by more, nearly always falling short, and sometimes had the wrong sign.", "Doping only moves the Fermi level in the static crystal's bands, which is crude at 10²¹ per cm³. Phonon drag and polarons are left out, and whether the crystal can be so doped or so heated isn't calculated.", "The remaining notes are on the crystal's structure and ground state.", "The gap in r²SCAN is typically 20 to 30% too narrow, by our tests."], "caution": "Some of these results are doubtful; see the notes after them.", "structure": {"cell": {"a": 5.306, "c": 12.652}, "sites": [["Rb", "2a", 0, 0, 0], ["Sn", "2c", "1/3", "2/3", 0.25], ["I", "2d", "1/3", "2/3", 0.75], ["O", "12i", 0.0254, 0.3944, 0.8364]], "relaxed_in": "r²SCAN", "starting_structure": "a calculated one from the Materials Project"}, "values": {"net_doping_per_cm3": [1e+18, 1e+19, 1e+20, 1e+21], "seebeck_coefficient_microvolt_per_K": {"300 K": [724, 525, 328, 143], "600 K": [814, 616, 418, 221], "900 K": [856, 658, 459, 261]}, "seebeck_coefficient_with_scattering_by_density_of_states_microvolt_per_K": {"300 K": [668, 470, 273, 82], "600 K": [770, 571, 373, 176], "900 K": [833, 634, 436, 240]}, "seebeck_coefficient_by_axis_microvolt_per_K": {"a": {"300 K": [730, 532, 335, 150], "600 K": [820, 621, 423, 227], "900 K": [863, 664, 466, 268]}, "c": {"300 K": [null, null, null, null], "600 K": [null, null, null, null], "900 K": [null, null, null, null]}}, "conductivity_over_relaxation_time_1e18_per_ohm_m_s": {"300 K": [0.0034, 0.034, 0.33, 2.5], "600 K": [0.0012, 0.012, 0.12, 1.0], "900 K": [0.00069, 0.0069, 0.069, 0.64]}, "conductivity_over_relaxation_time_by_axis_1e18_per_ohm_m_s": {"a": {"300 K": [0.0036, 0.036, 0.35, 2.7], "600 K": [0.0013, 0.013, 0.13, 1.2], "900 K": [0.0008, 0.008, 0.079, 0.74]}, "c": {"300 K": [null, null, null, null], "600 K": [null, null, null, null], "900 K": [null, null, null, null]}}, "fermi_level_below_the_valence_band_top_eV": {"300 K": [-0.17, -0.11, -0.05, 0.02], "600 K": [-0.41, -0.29, -0.17, -0.05], "900 K": [-0.67, -0.49, -0.31, -0.13]}, "conductivity_mass_in_electron_masses": {"300 K": [8.3, 8.3, 8.6, 11], "600 K": [24, 24, 24, 27], "900 K": [41, 41, 41, 44]}, "seebeck_mass_in_electron_masses": {"300 K": [5.9, 5.9, 5.9, 5.7], "600 K": [6.0, 6.0, 6.0, 5.8], "900 K": [5.5, 5.5, 5.5, 5.4]}, "highest_power_factor_over_relaxation_time_1e10_W_per_m_K2_s": {"300 K": 5.6, "600 K": 5.1, "900 K": 4.4}, "doping_at_that_power_factor_per_cm3": {"300 K": 5e+20, "600 K": 1e+21, "900 K": 1e+21}, "seebeck_coefficient_at_that_power_factor_microvolt_per_K": {"300 K": 190, "600 K": 221, "900 K": 261}, "gap_of_these_bands_eV": 3.07}, "ground_state": {"method": "r²SCAN", "program": "dft", "energy_above_hull_meV_per_atom": 38, "magnetic_order": "none"}, "notes_on_the_results": {"notes": ["The holes are so heavy that they may hop rather than move in bands, which the calculation assumes.", "The bands have a gap of 3.07 eV, against a gap of 3.07 eV without spin–orbit coupling.", "The sums count the calculated bands' states within 1.2 eV of the band edges, with BoltzTraP2's limit on the Fermi function's argument (fd._FD_XMAX) set to 60. For the second set, our script finds the mean squared velocity at each energy in bins of 0.005 meV, on up to eight randomly shifted k-meshes.", "BoltzTraP2 interpolated the bands from 91 k-points that symmetry leaves distinct, and misses further points near the edges by about 2 meV. The crystal's lattice planes lie up to 12.7 Å apart, so each k-point near a band edge was put on a line of 12 across the zone, at right angles to those planes. As a check, the sums were repeated with lines of half as many, and with a Fourier series that is smoother from one line to the next, each time with other random shifts. That changes the given tables of Seebeck coefficients and conductivities by 5% or less, with a coefficient's size taken as at least 86 μV/K and at most 500. Any that it changes by over 5%, or doesn't give, is null, as is an axis's coefficient wherever its conductivity is. So is any mass or power factor that rests on one, or itself changes by over 10%, or whose best doping isn't settled.", "The highest power factor is sought among the dopings of 10¹⁷ to 10²¹ per cm³ that give the coefficient the carriers' own sign, and leave the Fermi level within 0.5 eV of the gap. At 600 and 900 K it is still rising at one of those limits."]}, "run_times": {"this_property": ["r²SCAN+SOC single point with band energies, 3 runs (18 atoms, 50 k-points): from 15 s (bands at 16 k-points) to 62 s (bands at 53 k-points) on 16 vCPUs (Intel Xeon), summing to 92 s.", "r²SCAN+SOC single point with band energies (18 atoms, 50 k-points, bands at 62 k-points): 7.9 min on 4 vCPUs (Intel Xeon).", "BoltzTraP2, band interpolation and Boltzmann transport, 3 runs (18 atoms, 36 bands): from 26 s (91 irreducible k-points) to 29 s (58 irreducible k-points) on 4 vCPUs (AMD EPYC), summing to 82 s.", "Together these used 62 vCPU-minutes."]}}